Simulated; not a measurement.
{"formula": "Sr3Mn2RuO9", "space_group": "P-3m1", "property": "orbital make-up of the electronic states", "method": {"name": "r²SCAN+U (U = 1.7 eV on Mn), with Löwdin's projections of the states", "program": "our DFT code", "known_error": "In our tests on eleven compounds of Cr to Ni, VASP's U, which acts on other orbitals than our DFT code's, gave the d states 1 to 9 points more of the valence edge, in one made the lowest empty state another band's, and moved the d states' centre up by up to 0.4 eV and the anion's p down by up to 0.6 in the five where those were compared, while another choice of orbitals often changes a share by 10 to 60% of itself."}, "notes": ["Our DFT code projects the states on free atoms' orbitals, made orthogonal by Löwdin's method, and our own script averages over energy, so counts and shares are approximate.", "A shell's centre is the mean energy of the middle 80% of its filled states, over all its element's atoms, and its marks are the means around their 10% and 90% points. Its count includes its share of the bonds, so a formally empty shell has one too.", "What a shell has below the lowest energy that is counted, as in the 2s bands of N, O and F, is left out, so its count can be short.", "Energies are from the Fermi level, and states are counted down to −12 eV. A shell may have gaps between its marks, so its centre is a mean and needn't be a level. Weight in a distant band can pull a mark far out, and the centre too.", "The U lowers the filled states of the shell that it acts on and raises the empty ones, so these figures depend on its size.", "Densities of states are of both spins, and are converged to about 5%, except beside narrow peaks and in dips. Those at the Fermi level are averaged over about 0.1 eV, so beside a steep edge they take in its tail.", "The rest of the states lies in shells that aren't named, such as most elements' outer s, or in no orbital, as between the atoms. Most metals' empty p shells aren't projected on, so their neighbours' counts and shares take in part of that weight.", "The empty d shell of Sr is projected on for the shares, and not for the counts.", "The d shell of Sr is wide enough to take in part of the neighbours' states, so its weight at the Fermi level can be too high.", "The remaining notes are on the crystal's structure and ground state.", "r²SCAN+U can choose the wrong magnetic order, or give one to a crystal that really has none."], "caution": "The crystal's structure or ground state is in some doubt; see the notes after the results.", "values": {"filled_shells": {"Mn 3d": {"electrons_per_atom": 4.8, "centre_eV": -4.46, "lower_mark_eV": -6.3, "upper_mark_eV": -1.3}, "Ru 4d": {"electrons_per_atom": 5.6, "centre_eV": -4.94, "lower_mark_eV": -7.0, "upper_mark_eV": -0.8}, "O 2p": {"electrons_per_atom": 5.1, "centre_eV": -3.41, "lower_mark_eV": -6.2, "upper_mark_eV": -1.4}}, "states_at_the_fermi_level_per_eV_per_atom": 0.095, "mean_states_per_eV_per_atom_in_ranges_from_the_fermi_level": {"−1.5 to 0 eV": 0.38, "−0.3 to 0 eV": 0.11, "0 to 0.3 eV": 0.1, "0 to 1.5 eV": 0.2}, "shares_at_the_fermi_level_percent": {"Mn 3d": 55, "O 2p": 32, "Ru 4d": 4, "the rest": 9}, "states_at_the_fermi_level_per_eV_per_atom_of_its_element": {"Sr 4d": 0.001, "Mn 3d": 0.39, "Ru 4d": 0.062, "O 2p": 0.05}}, "structure": {"cell": {"a": 5.481, "c": 6.716}, "sites": [["Sr", "1a", 0, 0, 0], ["Sr", "2d", "1/3", "2/3", 0.3273], ["Mn", "2d", "1/3", "2/3", 0.8386], ["Ru", "1b", 0, 0, 0.5], ["O", "3e", 0.5, 0, 0], ["O", "6i", 0.1668, 0.8332, 0.6668]], "relaxed_in": "r²SCAN+U (U = 1.7 eV on Mn)", "starting_structure": "a calculated one from the Alexandria database"}, "ground_state": {"method": "r²SCAN+U", "program": "our DFT code", "energy_above_hull_meV_per_atom": 11, "magnetic_order": "ferrimagnetic"}, "notes_on_the_results": {"notes": ["Within 1.5 eV of the Fermi level the density of states, per eV and atom and averaged over about 0.1 eV, is highest (0.96) at −1.45 eV. It stays above half of that from −2.93 to −1.07 eV, which reaches beyond those 1.5 eV. Within 1.5 eV of the Fermi level it is lowest (0.077) at +0.60 eV.", "The remaining notes are on the crystal's structure and ground state.", "The Mn ions lie on a symmetry axis and, by a rough count from the net moment, may have their d level partly filled, and no run started from a Jahn–Teller distortion that alternates from ion to ion. So r²SCAN+U could have missed a gap that needs such a distortion, or an order of the orbitals or charges.", "The electrons with a U may settle in several states, and this is the lowest that a search found in this cell.", "The crystal comes out as a metal with its U, which suits insulators: a U favours moments, and an order of charges or orbitals that would open a gap can be missed.", "The ground state leaves out spin–orbit coupling, which is strong on Ru, and can change or remove the moments, and with them the order and any gap."]}, "run_times": {"this_property": ["Our DFT code, r²SCAN+U single point with density of states, 2 runs (15 atoms, 384 k-points, 1,960-point k-mesh for the density of states, spin-polarised): 47 to 52 s each on 16 vCPUs (AMD EPYC).", "Of these, the runs added for the analysis of the shells (methods run: r²SCAN+U) used 14 vCPU-minutes.", "Of these, the runs added for the analysis of the Fermi level (methods run: r²SCAN+U) used 13 vCPU-minutes.", "A calculation may also rest on runs that weren't added for it."]}}